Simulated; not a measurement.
{"formula": "VIr", "space_group": "Cmcm", "property": "Mössbauer parameters", "of": {"nucleus": "193Ir"}, "method": {"name": "r²SCAN", "program": "dft", "known_error": "These runs use's own PAW data, which differ from the ground state's."}, "notes": ["Spin–orbit coupling is left out, which can move the gradients at and beside Ir. In our tests it moved some heavy elements' by next to nothing, and Bi's in Bi₂Se₃ by over half."], "caution": "The crystal's structure or ground state is in some doubt; see the notes after the results.", "structure": {"cell": {"a": 6.969, "b": 7.753, "c": 4.048}, "sites": [["V", "4c", 0, 0.0918, 0.25], ["V", "4c", 0, 0.6678, 0.25], ["Ir", "8g", 0.2181, 0.3756, 0.25]], "relaxed_in": "r²SCAN", "starting_structure": "a calculated one from the Materials Project"}, "values": {"sites": {"Ir": {"isomer_shift_mm_per_s": 1.24, "quadrupole_splitting_mm_per_s": 0.92, "Vzz_1e21_V_per_m2": 5.86, "asymmetry": 0.3, "Vzz_axis": "towards a neighbouring V"}}}, "ground_state": {"method": "r²SCAN", "program": "dft", "energy_above_hull_meV_per_atom": 12, "magnetic_order": "none", "kind_of_order_is_decided_in_this_method": false}, "notes_on_the_results": {"notes": ["The parameters are for atoms at rest. Velocities are for the γ ray of 73 keV. The splitting has the sign of eQVzz, for the ground level's tabulated quadrupole moment Q of +751 mb (Stone, IAEA, INDC(NDS)-0833, 2021).", "By Löwdin's projections in the DFT code, Ir's d orbitals hold 7.93 electrons, and dxy + dx²−y² − (dxz + dyz)/2 − dz² is +0.02, with z along the axis of Vzz. These counts move charge from anions to cations, so they compare only between sites with like neighbours, and to about 0.03 electron. A positive imbalance makes Vzz more positive, but uneven p orbitals, which aren't counted, often outweigh it.", "The isomer shift is against Ir metal, from the density at the nucleus by a straight line that is fitted to the measured shifts of 7 sites. So few sites make the known error itself unsure, and five of them are complex ions, which we calculated in salts of our own choice.", "The remaining notes are on the crystal's structure and ground state.", "The crystal lies 12 meV per atom above another structure of this formula, a measured one (COD 2310206) in space group Cmmm."]}, "run_times": {"this_property": ["r²SCAN single point with electric field gradients (8 atoms, 3,840 k-points): 3.8 min on 4 vCPUs (Intel Xeon).", "r²SCAN single point with electric field gradients on a coarser k-mesh as a check (8 atoms, 1,728 k-points): 28 s on 4 vCPUs (Intel Xeon).", "r²SCAN single point (8 atoms, 768 k-points): 17 s on 4 vCPUs (AMD EPYC).", "Together these used 18 vCPU-minutes."]}}